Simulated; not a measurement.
{"material": "amorphous ZrO₂", "defect": "Zr vacancy", "method": "These results are calculated by density functional theory, in the hybrid HSE06 unless a key names another functional. The film is modelled by 6 periodic cells, with no surface, which were chosen from 12 for a low energy and a wide gap. First the learned potential PET-MAD-S 1.6 quenched them from the melt at about 70 K/ps, with springs to keep hot anions from pairing. r²SCAN then aged each by keeping whichever of over 100 local disturbances lowered it, and r²SCAN+rVV10 relaxed it to zero stress. Plain r²SCAN then relaxed its atoms once more. Each site is a random Zr atom of a cell. The film only relaxes about the defect, and isn't melted or annealed with it. The search can move the defect by a bond or more, and to another place at each charge. Our plane-wave PAW DFT code relaxed each charge at fixed volume and spin, first in r²SCAN (500 eV) from distorted starts and from the neighbouring charges' structures, and then in HSE06 (450 eV) from the best of those, at Γ. Spin–orbit coupling and zero-point motion are left out. Charged cells have Kumagai and Oba's correction, and vertical levels that of Gake et al., both in our own code, with the film's dielectric constants from perturbation theory in r²SCAN, at Γ in one to three of its cells.", "known_error": "In our tests, mostly on vacancies, H and main-group guests in oxides and nitrides, a site's thermodynamic level in HSE06 moved by 0.05 eV in VASP at the same structures (root mean square), by 0.2 in a cell four times as large, and by 0.2 with 60% more starts, which moved a mean of six sites by 0.1. Most hardly moved, and a few by 1 eV or more. Those starts moved HSE06's vertical levels by 0.4 eV, and formation energies in both HSE06 and r²SCAN by 0.2, apart from two sites in Si₃N₄. Where we compared them, HSE06's gaps of such cells lay from about 1.5 eV under measured ones (SiO₂ and AlN) to about 1 over (Nb₂O₅), so whether a level near an edge is in a real film's gap isn't settled.", "check_against_measurements": "In HSE06, eleven vertical levels in amorphous oxides were 0.9 eV from measured absorption, photoemission and detrapping energies (root mean square), which misses our bar of 0.6, though an absorption also has the attraction that these leave out. The error in a change was 1.2 eV, against 2.1 for predicting none. HSE06's thermodynamic levels in two silicate glasses failed against redox potentials in melts: under 80% of pairs were in order, and changes were worse than predicting none. A melt compensates each charge and these cells don't, and the errors follow the defect's charge, by about 1 eV for each unit.", "definitions": "A level is the Fermi level at which two relaxed charges are equal in energy, whatever barrier lies between them. A vertical level keeps the atoms of its first charge, and has no attraction between electron and hole. Each method's edges are its own highest filled and lowest empty levels of the same cell with nothing added. They can be tail states, and they and the film's own traps can lie on the miscoordinated atoms that a fast quench leaves. U is the level at which a charge gains an electron less that at which it loses one. It is given only at sites where every carrier is on or beside the defect, so its mean needn't be the difference of the mean levels. A carrier counts as spread if under about half of it lies in a sphere of 15 atoms' volume. So small a cell can't hold a shallow, hydrogen-like state. A state with no unpaired electron is spin-restricted. Each method has its own state of each charge, which is the lowest that it found, except that one with a spread carrier has to be 0.7 eV lower to count, and one with a carrier trapped elsewhere 0.5 eV. Charges that weren't tried can be lower, as the film itself can trap further carriers. A bond is any contact within 0.45 Å of the covalent radii's sum that no third atom bridges at over 80°. Formation energies have the Fermi level at the method's own valence edge, and exchange atoms with ω-Zr. They leave out what the glass itself gained, where undoing the defect shows a gain. An atom's spin or share is that in its Voronoi cell.", "charges_tried": ["−2", "−3", "−4"], "site": "2 of 6", "place_angstrom": [9.41, 3.56, 3.41], "bonds_of_the_Zr_that_was_there_in_r2scan": "O at 2.01, O at 2.05, O at 2.11, O at 2.15, O at 2.27, O at 2.27, O at 2.36 Å", "the_host_cells_atoms_by_number_of_bonds_in_r2scan": {"O": {"2": 3, "3": 43, "4": 26}, "Zr": {"5": 1, "6": 15, "7": 16, "8": 4}}, "structure_before_relaxing_made_from_the_r2scan_host": {"lattice_angstrom": [[10.861, 0.151, -0.11], [0.15, 10.76, 0.045], [-0.113, 0.045, 11.464]], "positions_angstrom": {"O1": [0.73, 4.31, 7.29], "O2": [6.19, 6.11, 2.67], "O3": [8.78, 1.59, 7.95], "O4": [4.35, 8.71, 2.46], "O5": [4.2, 3.57, 3.59], "O6": [9.13, 3.8, 9.23], "O7": [7.6, 9.47, 9.8], "O8": [1.07, 7.69, 3.89], "O9": [5.86, 8.81, 6.15], "O10": [7.68, 1.45, 10.52], "O11": [7.83, 4.8, 4.19], "O12": [6.76, 4.52, 10.33], "O13": [4.13, 9.44, 11.27], "O14": [4.54, 1.29, 11.32], "O15": [1.92, 7.58, 10.97], "O16": [0.41, 2.26, 9.18], "O17": [2.06, 2.89, 0.31], "O18": [6.11, 3.83, 1.19], "O19": [1.89, 5.22, 5.14], "O20": [6.24, 3.5, 5.52], "O21": [0.19, 0.56, 0.43], "O22": [4.6, 7.07, 7.99], "O23": [7.41, 7.14, 4.8], "O24": [0.77, 10.2, 3.79], "O25": [3.66, 10.44, 4.67], "O26": [0.07, 10.2, 6.84], "O27": [3.08, 10.4, 7.68], "O28": [3.69, 4.33, 6.91], "O29": [3.76, 1.9, 5.94], "O30": [10.2, -0.07, 9.42], "O31": [2.92, 2.02, 8.66], "O32": [1.68, 2.32, 4.25], "O33": [6.6, 6.89, 9.81], "O34": [0.8, 1.76, 6.66], "O35": [5.22, 6.02, 5.3], "O36": [10.17, 5.62, 4.28], "O37": [10.24, 1.79, 2.98], "O38": [8.07, 9.63, 7.39], "O39": [2.84, 6.3, 2.16], "O40": [9.06, 10.29, 1.9], "O41": [8.75, 6.04, 10.92], "O42": [6.71, 9.46, 3.83], "O43": [2.85, 5.44, 9.22], "O44": [2.15, 10.86, 10.16], "O45": [7.63, 2.49, 3.04], "O46": [9.8, 7.99, 6.16], "O47": [0.65, 5.04, 10.47], "O48": [8.58, 4.92, 1.79], "O49": [0.96, 8.74, 9.03], "O50": [7.55, 6.92, 7.42], "O51": [1.6, 6.89, 7.17], "O52": [6.26, 4.65, 7.89], "O53": [5.37, 1.07, 2.92], "O54": [9.03, 4.99, 6.86], "O55": [10.57, 6.73, 1.85], "O56": [10.1, 6.87, 8.51], "O57": [10.09, 3.06, 0.39], "O58": [6.09, 0.96, 6.67], "O59": [9.24, 8.35, 3.64], "O60": [0.41, 4.04, 2.4], "O61": [6.71, 10.44, 1.16], "O62": [7.72, 7.58, 1.28], "O63": [10.16, 8.82, 0.2], "O64": [8.83, 10.87, 4.72], "O65": [4.8, 6.33, 11.43], "O66": [9.67, 2.81, 5.3], "O67": [4.3, 3.73, 10.22], "O68": [3.55, 7.81, 4.91], "O69": [1.77, 8.99, 1.58], "O70": [2.76, 0.76, 2.15], "O71": [5.67, 1.89, 8.96], "O72": [5.43, 10.08, 8.53], "Zr73": [6.92, 5.76, 0.53], "Zr74": [5.48, 7.71, 4.08], "Zr75": [2.1, 3.29, 6.04], "Zr76": [3.45, 6.35, 6.39], "Zr77": [9.7, 1.86, 10.3], "Zr78": [2.2, 3.52, 9.95], "Zr79": [5.98, 2.73, 10.94], "Zr80": [10.01, 8.99, 7.95], "Zr81": [4.66, 10.47, 6.44], "Zr82": [8.51, 6.56, 3.11], "Zr83": [-0.11, 6.03, 6.3], "Zr84": [7.44, 0.43, 2.96], "Zr85": [0.94, 1.93, 1.68], "Zr86": [8.24, 5.58, 8.99], "Zr87": [4.92, 5.52, 9.45], "Zr88": [8.14, 9.26, 0.3], "Zr89": [8.09, 9.03, 5.37], "Zr90": [4.7, 10.61, 1.38], "Zr91": [6.38, 8.25, 8.31], "Zr92": [7.22, 0.53, 8.55], "Zr93": [1.25, 6.65, 9.27], "Zr94": [5.25, 2.88, 7.09], "Zr95": [7.05, 5.39, 6.02], "Zr96": [2.51, 9.1, 3.61], "Zr97": [10.63, 8.91, 2.32], "Zr98": [10.33, 5.08, 0.46], "Zr99": [10.6, 0.93, 4.9], "Zr100": [3.9, 0.38, 9.58], "Zr101": [9.94, 3.18, 7.4], "Zr102": [0.9, 9.53, 11.03], "Zr103": [3.56, 7.54, 0.77], "Zr104": [1.12, 0.43, 8.23], "Zr105": [6.09, 3.96, 3.24], "Zr106": [1.28, 5.77, 3.23], "Zr107": [3.61, 1.68, 3.81]}}, "gap_in_hse06_ev": 5.35, "gap_in_r2scan_ev": 4.2, "levels": [{"charges": "−2/−3", "above_valence_edge_in_hse06_ev": 2.72, "below_conduction_edge_in_hse06_ev": 2.63, "above_valence_edge_in_r2scan_ev": 1.67}, {"charges": "−3/−4", "above_valence_edge_in_hse06_ev": 2.06, "below_conduction_edge_in_hse06_ev": 3.29, "above_valence_edge_in_r2scan_ev": 1.37}, {"charges": "−2/−4", "above_valence_edge_in_hse06_ev": 2.39, "below_conduction_edge_in_hse06_ev": 2.96, "above_valence_edge_in_r2scan_ev": 1.52}], "vertical_levels": [{"from_charge": "−3", "to_charge": "−4", "above_valence_edge_in_hse06_ev": 3.83, "below_conduction_edge_in_hse06_ev": 1.52}], "u_by_charge_in_hse06_ev": {"−3": -0.66}, "states_in_hse06": [{"charge": "−2", "unpaired_electrons": 0, "carriers": "on or beside the defect", "lowest_of_the_charges_tried_at_fermi_levels": "below 2.39 eV", "formation_energy_in_r2scan_ev": 15.61, "correction_included_in_hse06_ev": 0.92, "new_bonds_between_anions": ["O24–O37 at 1.45 Å"], "unpaired_electrons_tried_in_either_method": [0, 2], "starts": {"HSE06": 2, "r²SCAN": 22}, "largest_force_ev_per_angstrom": 0.017, "relaxed_positions_of_atoms_that_moved_over_0.15_angstrom": {"O3": [8.83, 1.56, 8.13], "O5": [4.64, 3.42, 3.4], "O7": [8.16, 9.32, 9.57], "O9": [5.74, 8.83, 6.28], "O10": [7.7, 1.26, 10.56], "O11": [7.93, 4.69, 4.26], "O17": [2.17, 2.78, 0.16], "O19": [2.0, 5.37, 5.2], "O23": [7.41, 6.99, 4.82], "O24": [0.56, 10.24, 3.75], "O25": [3.31, 10.54, 4.66], "O26": [-0.03, 10.26, 7.03], "O30": [10.33, 0.0, 9.48], "O32": [1.92, 2.87, 4.09], "O36": [10.34, 5.78, 4.44], "O37": [11.08, 1.04, 3.3], "O38": [7.99, 9.72, 7.26], "O39": [2.83, 6.53, 2.35], "O42": [6.62, 9.22, 3.9], "O45": [7.58, 2.1, 2.9], "O48": [8.47, 5.03, 1.68], "O53": [5.26, 0.69, 3.09], "O58": [5.91, 0.88, 6.75], "O59": [9.14, 8.24, 3.6], "O60": [0.77, 4.19, 2.08], "O62": [7.59, 7.78, 0.93], "O64": [8.69, 10.68, 4.72], "O66": [9.4, 2.51, 5.64], "O70": [2.79, 0.94, 2.07], "O72": [5.64, 10.01, 8.99], "Zr73": [6.97, 5.9, 0.48], "Zr74": [5.52, 7.5, 3.95], "Zr80": [9.84, 9.01, 8.2], "Zr81": [4.54, 10.45, 6.26], "Zr82": [8.72, 6.27, 3.27], "Zr83": [-0.09, 6.12, 6.45], "Zr84": [7.32, 0.18, 2.96], "Zr85": [1.01, 2.11, 1.59], "Zr88": [8.19, 9.43, 0.17], "Zr89": [8.06, 8.84, 5.41], "Zr99": [10.25, 0.86, 5.23], "Zr105": [6.55, 3.74, 3.1]}}, {"charge": "−3", "unpaired_electrons": 1, "carriers": "on or beside the defect", "formation_energy_in_r2scan_ev": 17.28, "correction_included_in_hse06_ev": 1.59, "atoms_with_most_spin": [{"atom": "O37", "spin": 0.58, "from_where_the_vacancy_was_made_angstrom": 2.5, "bonds": "Zr at 2.04, Zr at 2.12 Å"}, {"atom": "O24", "spin": 0.39, "from_where_the_vacancy_was_made_angstrom": 4.5, "bonds": "Zr at 2.15, Zr at 2.17, Zr at 2.19 Å"}], "other_minima": [{"uncorrected_energy_over_this_in_hse06_ev": 0.43, "unpaired_electrons": 1}], "unpaired_electrons_tried_in_either_method": [1], "starts": {"HSE06": 3, "r²SCAN": 13}, "largest_force_ev_per_angstrom": 0.03, "relaxed_positions_of_atoms_that_moved_over_0.15_angstrom": {"O3": [8.81, 1.57, 8.12], "O5": [4.7, 3.4, 3.36], "O7": [8.17, 9.31, 9.55], "O9": [5.76, 8.84, 6.28], "O10": [7.7, 1.22, 10.56], "O11": [7.92, 4.67, 4.25], "O13": [3.98, 9.44, 11.36], "O17": [2.16, 2.77, 0.12], "O19": [1.98, 5.45, 5.29], "O20": [6.3, 3.41, 5.64], "O23": [7.41, 6.98, 4.8], "O24": [0.57, 10.05, 3.84], "O25": [3.28, 10.59, 4.67], "O26": [0.01, 10.25, 6.99], "O27": [3.23, 10.37, 7.69], "O32": [2.06, 3.16, 4.1], "O34": [0.92, 1.77, 6.53], "O36": [10.37, 5.7, 4.44], "O37": [10.98, 1.55, 3.28], "O38": [8.0, 9.72, 7.25], "O39": [2.87, 6.37, 2.31], "O42": [6.62, 9.21, 3.89], "O45": [7.56, 2.1, 2.82], "O48": [8.44, 5.03, 1.67], "O51": [1.65, 6.92, 7.33], "O53": [5.23, 0.69, 3.11], "O58": [5.9, 0.87, 6.75], "O59": [9.16, 8.2, 3.6], "O60": [0.73, 4.13, 2.04], "O62": [7.56, 7.81, 0.87], "O64": [8.7, 10.67, 4.7], "O66": [9.39, 2.46, 5.62], "O70": [2.77, 0.98, 2.07], "O72": [5.65, 10.01, 9.02], "Zr73": [6.96, 5.93, 0.46], "Zr74": [5.52, 7.5, 3.93], "Zr80": [9.86, 9.02, 8.16], "Zr81": [4.54, 10.45, 6.23], "Zr82": [8.78, 6.23, 3.29], "Zr83": [-0.04, 6.12, 6.44], "Zr84": [7.32, 0.19, 2.95], "Zr85": [0.93, 2.07, 1.55], "Zr88": [8.2, 9.46, 0.17], "Zr89": [8.07, 8.84, 5.39], "Zr99": [10.33, 0.84, 5.08], "Zr105": [6.58, 3.76, 3.03], "Zr106": [1.33, 5.61, 3.3], "Zr107": [3.62, 1.86, 3.74]}}, {"charge": "−4", "unpaired_electrons": 0, "lowest_of_the_charges_tried_at_fermi_levels": "above 2.39 eV", "formation_energy_in_r2scan_ev": 18.65, "correction_included_in_hse06_ev": 2.38, "unpaired_electrons_tried_in_either_method": [0], "starts": {"HSE06": 2, "r²SCAN": 8}, "largest_force_ev_per_angstrom": 0.013, "relaxed_positions_of_atoms_that_moved_over_0.15_angstrom": {"O2": [6.22, 6.22, 2.57], "O3": [8.8, 1.57, 8.15], "O5": [4.71, 3.41, 3.37], "O7": [8.15, 9.31, 9.54], "O9": [5.77, 8.84, 6.28], "O10": [7.71, 1.19, 10.58], "O11": [7.92, 4.68, 4.25], "O13": [3.96, 9.46, 11.35], "O17": [2.14, 2.75, 0.09], "O19": [1.99, 5.45, 5.31], "O20": [6.3, 3.42, 5.66], "O24": [0.6, 9.97, 3.87], "O25": [3.31, 10.61, 4.68], "O26": [0.01, 10.25, 6.99], "O32": [2.09, 3.2, 4.1], "O34": [0.92, 1.77, 6.46], "O36": [10.38, 5.66, 4.44], "O37": [10.8, 1.85, 3.22], "O38": [8.01, 9.72, 7.23], "O39": [2.92, 6.31, 2.29], "O42": [6.63, 9.23, 3.89], "O45": [7.53, 2.12, 2.78], "O48": [8.42, 5.04, 1.67], "O49": [0.86, 8.67, 9.14], "O51": [1.65, 6.92, 7.34], "O53": [5.23, 0.71, 3.1], "O55": [10.53, 6.62, 1.94], "O58": [5.9, 0.88, 6.76], "O59": [9.17, 8.19, 3.6], "O60": [0.78, 4.16, 1.97], "O62": [7.55, 7.83, 0.84], "O64": [8.72, 10.68, 4.65], "O66": [9.33, 2.42, 5.65], "O70": [2.74, 0.98, 2.1], "O71": [5.81, 1.96, 8.95], "O72": [5.63, 10.01, 9.0], "Zr73": [6.96, 5.96, 0.45], "Zr74": [5.52, 7.52, 3.94], "Zr80": [9.88, 9.03, 8.14], "Zr81": [4.54, 10.44, 6.24], "Zr82": [8.8, 6.22, 3.3], "Zr83": [-0.04, 6.11, 6.44], "Zr84": [7.31, 0.2, 2.94], "Zr85": [0.85, 2.08, 1.62], "Zr88": [8.21, 9.49, 0.17], "Zr89": [8.1, 8.86, 5.37], "Zr99": [10.38, 0.93, 4.9], "Zr105": [6.58, 3.79, 3.01], "Zr106": [1.36, 5.57, 3.3], "Zr107": [3.62, 1.86, 3.75]}}]}